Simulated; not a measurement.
{"formula": "MoCr2Ni9", "space_group": "P4/mmm", "property": "plasma frequency and Fermi velocity", "method": {"name": "r²SCAN", "program": "The DFT code and BoltzTraP2 26.3.1", "known_error": "In our tests on 28 metals, its plasma frequencies missed the measured ones by 13% in the median and were mostly too high, most of all in the magnets Fe and FeSn, at 1.7 and 2.6 times the measured."}, "notes": ["BoltzTraP2 interpolated the bands from 2356 irreducible k-points. The sums over the Fermi surface are at 300 K, without spin–orbit coupling. The plasma frequency is Drude's, unscreened. All electrons are taken to have one mean free path λ, which isn't calculated. Correlations that make electrons heavier are left out.", "These are the figures of the magnetic order that is given, and can change much with that order.", "The remaining notes are on the crystal's structure and ground state.", "r²SCAN puts the magnetic metals Cr, Fe and Co too low in energy beside many of their compounds, so one that has been made can seem unstable, most of all where that element is among its competing phases.", "r²SCAN can give a metal moments that are too large, or that the real one lacks, and can choose the wrong order."], "values": {"plasma_frequency_eV": 2.97, "rms_fermi_velocity_1e5_m_per_s": 2.05, "resistivity_times_mean_free_path_1e-16_ohm_m2": 13.6, "lowest_plasma_frequency_eV": 2.14, "highest_plasma_frequency_eV": 3.31, "resistivity_times_mean_free_path_along_best_axis_1e-16_ohm_m2": 11.4, "resistivity_times_mean_free_path_along_worst_axis_1e-16_ohm_m2": 22.3, "spin_polarisation_of_current_percent": 49}, "structure": {"cell": {"a": 3.562, "c": 10.655}, "sites": [["Mo", "1a", 0, 0, 0], ["Cr", "2g", 0, 0, 0.3391], ["Ni", "1c", 0.5, 0.5, 0], ["Ni", "2e", 0, 0.5, 0.5], ["Ni", "2h", 0.5, 0.5, 0.3329], ["Ni", "4i", 0, 0.5, 0.1661]], "relaxed_in": "r²SCAN", "starting_structure": "a calculated one from the Alexandria database"}, "ground_state": {"method": "r²SCAN", "program": "dft", "energy_above_hull_meV_per_atom": 41, "magnetic_order": "ferromagnetic"}, "notes_on_the_results": {"notes": ["The plasma frequency is 3.31 eV in the ab plane and 2.14 along c, with a root mean square of 2.97.", "The resistivity times λ is 11.4 × 10⁻¹⁶ Ω m² in the ab plane and 22.3 along c, with a harmonic mean of 13.6.", "The mean plasma frequency is 2.57 eV for the majority spin and 1.49 eV for the minority spin, which add in squares. In these sums the two spins have 0.86 and 0.04 states per eV and atom, with root-mean-square velocities of 1.82 and 4.84 × 10⁵ m/s. With one relaxation time, the current's spin polarisation is 49%, in favour of the majority spin."]}, "run_times": {"this_property": ["r²SCAN single point with band energies, 18 runs (12 atoms, 784 k-points, spin-polarised): from 16 s (bands at 178 k-points) to 89 s (bands at 320 k-points) on 16 vCPUs, summing to 11 min.", "BoltzTraP2, band interpolation and Boltzmann transport, 5 runs (12 atoms): from 8 s (29 bands, 355 irreducible k-points) to 48 s (29 bands, 2,356 irreducible k-points) on 4 vCPUs (AMD EPYC), summing to 1.7 min.", "Together these used 3.1 vCPU-hours."]}}